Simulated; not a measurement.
{"formula": "CdSb", "space_group": "Pbca", "property": "an insulator's quasiparticle gap, as photoemission measures it", "method": {"name": "a repeat of G₀W₀, starting from the crystal as relaxed in r²SCAN+rVV10", "program": "VASP 6.6.1", "settings": {"start": "r²SCAN"}, "as_run": ["G₀W₀ was repeated only on a coarser k-mesh and with the smaller bases, with no estimate of the repeat's own error. The corrections for finer meshes and for the largest basis are our DFT code's in both results, and are unchecked."], "by_quantity": ["band gap, least direct gap: G₀W₀ from r²SCAN"], "the_first_calculation_in_general": "One step of many-body perturbation theory corrects a starting functional's band edges for screened exchange and correlation. Excitons, phonons and spin–orbit coupling, which usually lower absorption edges, are left out. Started from r²SCAN it averaged 0.1 eV above 24 simple solids' measured gaps, and started from HSE06 0.3, scattering by 0.2. From r²SCAN, shallow filled d levels left gaps too narrow, by 1.4 eV in CuCl and 0.5 in ZnO, probably partly because our basis is incomplete. Our DFT code calculates the quasiparticle levels. Our own scripts extrapolate them in plane waves and k-points, interpolate the corrections onto the crystal's denser bands, and for heavy atoms may estimate spin–orbit coupling from its effect in r²SCAN."}, "caution": "Some of these results are doubtful; see the notes after them.", "values": {"band_gap_by_G₀W₀_from_r²SCAN_in_eV": 0.54, "least_direct_gap_by_G₀W₀_from_r²SCAN_in_eV": 0.8, "excess_of_the_least_direct_gap_over_the_band_gap_by_G₀W₀_from_r²SCAN_in_eV": 0.26}, "structure": {"cell": {"a": 6.495, "b": 8.283, "c": 8.573}, "sites": [["Cd", "8c", 0.0457, 0.1207, 0.1334], ["Sb", "8c", 0.1398, 0.574, 0.8966]], "relaxed_in": "r²SCAN+rVV10", "starting_structure": "a measured one from the Crystallography Open Database"}, "notes_on_the_results": {"notes": ["VASP repeated G₀W₀ from r²SCAN on the ground state's structure, with its own PAW files, on 2 k-points. A band edge lies off that mesh, so the two codes are taken to differ there as they do on it. VASP also repeated the runs that extrapolate the basis, up to a cutoff of 165 eV in the screening, on a coarse mesh. The corrections for finer meshes and higher cutoffs are our DFT code's.", "Band gap by G₀W₀: 0.54 eV with VASP's runs in place of those of our DFT code, against 0.48 from our DFT code alone. The least direct gap is 0.80 eV, against 0.73.", "G₀W₀ was repeated only on a coarser k-mesh and with the smaller bases, with no estimate of the repeat's own error. The corrections for finer meshes and for the largest basis are our DFT code's in both results, and are unchecked."]}, "run_times": {"this_calculation": ["VASP, G₀W₀@r²SCAN quasiparticle energies with their ground state, 2 runs (16 atoms, 2 k-points): 24 min (1,296 bands, 105 eV screening cutoff) and 26 min (1,216 bands, 100 eV screening cutoff) on 16 vCPUs (AMD EPYC).", "VASP, G₀W₀@r²SCAN quasiparticle energies with their ground state (16 atoms, 2 k-points, 2,400 bands, 165 eV screening cutoff): 30 min on 60 vCPUs (Intel Xeon).", "Together these used 44 vCPU-hours."]}}